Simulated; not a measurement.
{"formula": "BaAg2AsS4", "space_group": "I222", "property": "electric field gradients and quadrupole couplings", "method": {"name": "r²SCAN+rVV10", "program": "dft", "known_error": "In our tests on 74 crystals, none a known magnet or with a U, 83 quadrupole couplings lay typically 10% from the measured ones, but small ones can be far off, and in four salts with nearly degenerate d orbitals Fe's Mössbauer splittings were mostly 1.6 to 3 times too large."}, "notes": ["The gradients are for atoms at rest. Vzz is the tensor's principal value of largest size. A coupling is the size of eQVzz/h, for the isotope's tabulated quadrupole moment Q (Stone, IAEA, INDC(NDS)-0833, 2021).", "The gradients are those of the magnetic state, whose order, uneven filling of the orbitals or slight distortion can give a site a gradient or an asymmetry that the structure's symmetry forbids. Where it makes a site's atoms differ, the largest is given. An NQR line leaves out the hyperfine field of that order, which would split it."], "caution": "Some of these results are doubtful; see the notes after them.", "values": {"sites": {"Ag": {"Vzz_1e21_V_per_m2": -13.4, "asymmetry": 0.6}, "Ba": {"Vzz_1e21_V_per_m2": -3.49, "asymmetry": 0.55, "isotope": "137Ba", "quadrupole_coupling_size_MHz": 19.9, "highest_NQR_line_MHz": 10.4}, "As": {"Vzz_1e21_V_per_m2": 1.2, "asymmetry": 0.7, "Vzz_axis": "along c", "isotope": "75As", "quadrupole_coupling_size_MHz": 9.04, "highest_NQR_line_MHz": 4.87}, "S": {"Vzz_1e21_V_per_m2": 13.8, "asymmetry": 0.68, "isotope": "33S", "quadrupole_coupling_size_MHz": 23.2, "highest_NQR_line_MHz": 12.5}}}, "structure": {"cell": {"a": 6.737, "b": 7.07, "c": 8.031}, "sites": [["Ag", "4i", 0, 0, 0.3075], ["Ba", "2b", 0.5, 0, 0], ["As", "2d", 0, 0.5, 0], ["S", "8k", 0.1959, 0.3065, 0.1666]], "relaxed_in": "r²SCAN+rVV10", "starting_structure": "a calculated one from the Alexandria database"}, "ground_state": {"method": "r²SCAN+rVV10", "program": "dft", "energy_above_hull_meV_per_atom": 96, "magnetic_order": "ferromagnetic", "kind_of_order_is_decided_in_this_method": false}, "notes_on_the_results": {"notes": ["By Löwdin's projections, As's p orbital along the axis of Vzz holds 0.87 electrons, and the two across it 0.88 each on average. These counts move charge from anions to cations, so they compare only between sites with like neighbours, and to about 0.03 electron. In our tests an imbalance of under 0.2 electron followed the gradient poorly.", "At Ag, Ba and S, a coarser mesh of k-points may change the gradient by up to a quarter, or by 0.04 × 10²¹ V/m² where it is small.", "The remaining notes are on the crystal's structure and ground state.", "The magnetic order is undecided, since a rougher run with opposed spins, which are slight within the atomic spheres, ended near or below parallel spins and wasn't followed up. DFT often gives a metal weak moments that the real one lacks, so this one's may not be real."]}, "run_times": {"this_property": ["r²SCAN+rVV10 single point with electric field gradients, 2 runs (8 atoms, spin-polarised): 61 s (10×10×10 k-mesh) and 1.8 min (13×13×13 k-mesh) on 16 vCPUs (AMD EPYC).", "r²SCAN+rVV10 single point (8 atoms, 500 k-points, spin-polarised): 39 s on 16 vCPUs (AMD EPYC).", "Together these used 55 vCPU-minutes."]}}